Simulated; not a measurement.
{"series": "recombinative desorption, as the reaction changes (crystal: Ge; face: (001)-2×1; cover of the other sites: H; site: two neighbouring top atoms that aren't dimerised, of which only the first reacts; strain: strained by −3.0% in its plane)", "what_changes": "the reaction", "about": "These values are gathered from the members' own records, and the series may have further members that aren't given here. A pair of members is compared in the methods that have both. The methods disagree on it if two put it in opposite orders, each by more than any stated margin, and it's otherwise too close to tell if one is within that margin. Signs are counted likewise. A percentage is null where the mean size is within the margin. Agreement between methods doesn't show that they're right.", "quantities": [{"quantity": "the barrier from the lowest earlier minimum on the surface to the saddle, in eV", "methods_and_checks": ["Plane-wave PAW DFT on slabs in the DFT code, with no zero-point terms. A learned potential proposed the structures, r²SCAN+rVV10 converged them, and any other method is a single point on those. This sort of step missed our check against measurements. Against 6 measured barriers to the desorption of H₂ from Si, Ge and diamond, and of HCl and HBr from Ge, with zero-point terms added and the lowest of our mechanisms for each, r²SCAN+rVV10 was off by 0.33 eV on average (15% of their mean size), and too high in 4. On the same structures the error was 0.34 eV (15%) in HSE06-D3(BJ), 0.43 eV (19%) in rev-vdW-DF2, 0.49 eV (21%) in RPBE. Of 8 differences over 0.3 eV between those cases, r²SCAN+rVV10 had the right sign in 8, and was off by 0.63 eV (39%) on average. Most of the references rest on desorption peaks with an assumed prefactor, and are uncertain by about 15%. The largest misses, on diamond, are each for one mechanism. RPBE has no dispersion term, so can put a state that dispersion binds, as it does a large adsorbed molecule, far too high. The methods' agreement is therefore also counted without it. A value “on a cluster” is a hybrid's on the slab, corrected to the named method on a cluster that is cut from it, and so isn't independent of that hybrid's."], "members": [{"member": "Cl* + H* → HCl(g), with both atoms from the first of two neighbouring top atoms that aren't dimerised (GeH–Cl and GeH–H)", "r²SCAN+rVV10": 1.85, "CCSD(T) on a cluster": 2.12, "HSE06-D3(BJ)": 1.95, "rev-vdW-DF2": 1.59, "RPBE": 1.55, "ωB97M-V": 2.16}, {"member": "H* + H* → H₂(g), with both atoms from the first of two neighbouring top atoms that aren't dimerised (GeH–H and GeH–H)", "note": "Its own record lists a doubt.", "r²SCAN+rVV10": 1.66, "CCSD(T) on a cluster": 1.83, "HSE06-D3(BJ)": 1.73, "rev-vdW-DF2": 1.49, "RPBE": 1.54, "ωB97M-V": 1.83}], "agreement": {"margin": 0.03, "all methods but CCSD(T) on a cluster and RPBE": {"on_each_member's_sign": {"agree": 2, "disagree": 0}, "on_each_pair's_order": {"agree": 1, "disagree": 0}}, "all methods": {"on_each_member's_sign": {"agree": 2, "disagree": 0}, "on_each_pair's_order": {"agree": 0, "disagree": 0, "too_close_to_tell": 1}}, "HSE06-D3(BJ) against r²SCAN+rVV10": {"on_each_member's_sign": {"agree": 2, "disagree": 0}, "on_each_pair's_order": {"agree": 1, "disagree": 0}, "mean_difference": 0.085, "mean_absolute_difference_as_percent_of_the_mean_size": 4.8, "mean_absolute_difference_in_changes_between_members_as_percent_of_their_mean_size": 15.8}, "rev-vdW-DF2 against r²SCAN+rVV10": {"on_each_member's_sign": {"agree": 2, "disagree": 0}, "on_each_pair's_order": {"agree": 1, "disagree": 0}, "mean_difference": -0.215, "mean_absolute_difference_as_percent_of_the_mean_size": 12.3, "mean_absolute_difference_in_changes_between_members_as_percent_of_their_mean_size": 47.4}, "ωB97M-V against r²SCAN+rVV10": {"on_each_member's_sign": {"agree": 2, "disagree": 0}, "on_each_pair's_order": {"agree": 1, "disagree": 0}, "mean_difference": 0.24, "mean_absolute_difference_as_percent_of_the_mean_size": 13.7, "mean_absolute_difference_in_changes_between_members_as_percent_of_their_mean_size": 73.7}, "CCSD(T) on a cluster against r²SCAN+rVV10": {"on_each_member's_sign": {"agree": 2, "disagree": 0}, "on_each_pair's_order": {"agree": 1, "disagree": 0}, "mean_difference": 0.22, "mean_absolute_difference_as_percent_of_the_mean_size": 12.5, "mean_absolute_difference_in_changes_between_members_as_percent_of_their_mean_size": 52.6}, "RPBE against r²SCAN+rVV10": {"on_each_member's_sign": {"agree": 2, "disagree": 0}, "on_each_pair's_order": {"agree": 0, "disagree": 0, "too_close_to_tell": 1}, "mean_difference": -0.21, "mean_absolute_difference_as_percent_of_the_mean_size": 12.0, "mean_absolute_difference_in_changes_between_members_as_percent_of_their_mean_size": 94.7}}}, {"quantity": "the largest rise on the whole way from the reactants to the products, any desorption included, in eV", "methods_and_checks": ["Plane-wave PAW DFT on slabs in the DFT code, with no zero-point terms. A learned potential proposed the structures, r²SCAN+rVV10 converged them, and any other method is a single point on those. This sort of step missed our check against measurements. Against 6 measured barriers to the desorption of H₂ from Si, Ge and diamond, and of HCl and HBr from Ge, with zero-point terms added and the lowest of our mechanisms for each, r²SCAN+rVV10 was off by 0.33 eV on average (15% of their mean size), and too high in 4. On the same structures the error was 0.34 eV (15%) in HSE06-D3(BJ), 0.43 eV (19%) in rev-vdW-DF2, 0.49 eV (21%) in RPBE. Of 8 differences over 0.3 eV between those cases, r²SCAN+rVV10 had the right sign in 8, and was off by 0.63 eV (39%) on average. Most of the references rest on desorption peaks with an assumed prefactor, and are uncertain by about 15%. The largest misses, on diamond, are each for one mechanism. RPBE has no dispersion term, so can put a state that dispersion binds, as it does a large adsorbed molecule, far too high. The methods' agreement is therefore also counted without it. A value “on a cluster” is a hybrid's on the slab, corrected to the named method on a cluster that is cut from it, and so isn't independent of that hybrid's."], "members": [{"member": "Cl* + H* → HCl(g), with both atoms from the first of two neighbouring top atoms that aren't dimerised (GeH–Cl and GeH–H)", "r²SCAN+rVV10": 1.85, "CCSD(T) on a cluster": 2.12, "HSE06-D3(BJ)": 1.95, "rev-vdW-DF2": 1.59, "RPBE": 1.55, "ωB97M-V": 2.16}, {"member": "H* + H* → H₂(g), with both atoms from the first of two neighbouring top atoms that aren't dimerised (GeH–H and GeH–H)", "note": "Its own record lists a doubt.", "r²SCAN+rVV10": 1.66, "CCSD(T) on a cluster": 1.83, "HSE06-D3(BJ)": 1.73, "rev-vdW-DF2": 1.49, "RPBE": 1.54, "ωB97M-V": 1.83}], "agreement": {"margin": 0.03, "all methods but CCSD(T) on a cluster and RPBE": {"on_each_member's_sign": {"agree": 2, "disagree": 0}, "on_each_pair's_order": {"agree": 1, "disagree": 0}}, "all methods": {"on_each_member's_sign": {"agree": 2, "disagree": 0}, "on_each_pair's_order": {"agree": 0, "disagree": 0, "too_close_to_tell": 1}}, "HSE06-D3(BJ) against r²SCAN+rVV10": {"on_each_member's_sign": {"agree": 2, "disagree": 0}, "on_each_pair's_order": {"agree": 1, "disagree": 0}, "mean_difference": 0.085, "mean_absolute_difference_as_percent_of_the_mean_size": 4.8, "mean_absolute_difference_in_changes_between_members_as_percent_of_their_mean_size": 15.8}, "rev-vdW-DF2 against r²SCAN+rVV10": {"on_each_member's_sign": {"agree": 2, "disagree": 0}, "on_each_pair's_order": {"agree": 1, "disagree": 0}, "mean_difference": -0.215, "mean_absolute_difference_as_percent_of_the_mean_size": 12.3, "mean_absolute_difference_in_changes_between_members_as_percent_of_their_mean_size": 47.4}, "ωB97M-V against r²SCAN+rVV10": {"on_each_member's_sign": {"agree": 2, "disagree": 0}, "on_each_pair's_order": {"agree": 1, "disagree": 0}, "mean_difference": 0.24, "mean_absolute_difference_as_percent_of_the_mean_size": 13.7, "mean_absolute_difference_in_changes_between_members_as_percent_of_their_mean_size": 73.7}, "CCSD(T) on a cluster against r²SCAN+rVV10": {"on_each_member's_sign": {"agree": 2, "disagree": 0}, "on_each_pair's_order": {"agree": 1, "disagree": 0}, "mean_difference": 0.22, "mean_absolute_difference_as_percent_of_the_mean_size": 12.5, "mean_absolute_difference_in_changes_between_members_as_percent_of_their_mean_size": 52.6}, "RPBE against r²SCAN+rVV10": {"on_each_member's_sign": {"agree": 2, "disagree": 0}, "on_each_pair's_order": {"agree": 0, "disagree": 0, "too_close_to_tell": 1}, "mean_difference": -0.21, "mean_absolute_difference_as_percent_of_the_mean_size": 12.0, "mean_absolute_difference_in_changes_between_members_as_percent_of_their_mean_size": 94.7}}}, {"quantity": "the reaction energy, in eV", "methods_and_checks": ["Plane-wave PAW DFT on slabs in the DFT code, with no zero-point terms. A learned potential proposed the structures, r²SCAN+rVV10 converged them, and any other method is a single point on those. This sort of step missed our check against measurements. Against 6 measured barriers to the desorption of H₂ from Si, Ge and diamond, and of HCl and HBr from Ge, with zero-point terms added and the lowest of our mechanisms for each, r²SCAN+rVV10 was off by 0.33 eV on average (15% of their mean size), and too high in 4. On the same structures the error was 0.34 eV (15%) in HSE06-D3(BJ), 0.43 eV (19%) in rev-vdW-DF2, 0.49 eV (21%) in RPBE. Of 8 differences over 0.3 eV between those cases, r²SCAN+rVV10 had the right sign in 8, and was off by 0.63 eV (39%) on average. Most of the references rest on desorption peaks with an assumed prefactor, and are uncertain by about 15%. The largest misses, on diamond, are each for one mechanism. RPBE has no dispersion term, so can put a state that dispersion binds, as it does a large adsorbed molecule, far too high. The methods' agreement is therefore also counted without it. A value “on a cluster” is a hybrid's on the slab, corrected to the named method on a cluster that is cut from it, and so isn't independent of that hybrid's."], "members": [{"member": "Cl* + H* → HCl(g), with both atoms from the first of two neighbouring top atoms that aren't dimerised (GeH–Cl and GeH–H)", "r²SCAN+rVV10": 1.42, "CCSD(T) on a cluster": 1.55, "HSE06-D3(BJ)": 1.44, "rev-vdW-DF2": 1.1, "RPBE": 0.74, "ωB97M-V": 1.55}, {"member": "H* + H* → H₂(g), with both atoms from the first of two neighbouring top atoms that aren't dimerised (GeH–H and GeH–H)", "note": "Its own record lists a doubt.", "r²SCAN+rVV10": 0.85, "CCSD(T) on a cluster": 1.09, "HSE06-D3(BJ)": 0.89, "rev-vdW-DF2": 0.51, "RPBE": 0.35, "ωB97M-V": 1.05}], "agreement": {"margin": 0.03, "all methods but CCSD(T) on a cluster and RPBE": {"on_each_member's_sign": {"agree": 2, "disagree": 0}, "on_each_pair's_order": {"agree": 1, "disagree": 0}}, "all methods": {"on_each_member's_sign": {"agree": 2, "disagree": 0}, "on_each_pair's_order": {"agree": 1, "disagree": 0}}, "HSE06-D3(BJ) against r²SCAN+rVV10": {"on_each_member's_sign": {"agree": 2, "disagree": 0}, "on_each_pair's_order": {"agree": 1, "disagree": 0}, "mean_difference": 0.03, "mean_absolute_difference_as_percent_of_the_mean_size": 2.6, "mean_absolute_difference_in_changes_between_members_as_percent_of_their_mean_size": 3.5}, "rev-vdW-DF2 against r²SCAN+rVV10": {"on_each_member's_sign": {"agree": 2, "disagree": 0}, "on_each_pair's_order": {"agree": 1, "disagree": 0}, "mean_difference": -0.33, "mean_absolute_difference_as_percent_of_the_mean_size": 29.1, "mean_absolute_difference_in_changes_between_members_as_percent_of_their_mean_size": 3.5}, "ωB97M-V against r²SCAN+rVV10": {"on_each_member's_sign": {"agree": 2, "disagree": 0}, "on_each_pair's_order": {"agree": 1, "disagree": 0}, "mean_difference": 0.165, "mean_absolute_difference_as_percent_of_the_mean_size": 14.5, "mean_absolute_difference_in_changes_between_members_as_percent_of_their_mean_size": 12.3}, "CCSD(T) on a cluster against r²SCAN+rVV10": {"on_each_member's_sign": {"agree": 2, "disagree": 0}, "on_each_pair's_order": {"agree": 1, "disagree": 0}, "mean_difference": 0.185, "mean_absolute_difference_as_percent_of_the_mean_size": 16.3, "mean_absolute_difference_in_changes_between_members_as_percent_of_their_mean_size": 19.3}, "RPBE against r²SCAN+rVV10": {"on_each_member's_sign": {"agree": 2, "disagree": 0}, "on_each_pair's_order": {"agree": 1, "disagree": 0}, "mean_difference": -0.59, "mean_absolute_difference_as_percent_of_the_mean_size": 52.0, "mean_absolute_difference_in_changes_between_members_as_percent_of_their_mean_size": 31.6}}}]}